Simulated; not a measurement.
{"formula": "VRhAs", "space_group": "P-62m", "property": "altermagnetism and spin splitting", "method": {"name": "r²SCAN", "program": "dft", "known_error": "Its classing of a given order agreed with a second analysis for all 137 antiferromagnets in our tests, so it is as sure as the calculated order and structure."}, "notes": ["The remaining notes are on the crystal's structure and ground state.", "r²SCAN can give a metal moments that are too large, or that the real one lacks, and can choose the wrong order.", "r²SCAN's large moments on V made several metals' volumes over 5% too large in our tests."], "caution": "The crystal's structure or ground state is in some doubt; see the notes after the results.", "values": {"is_altermagnet": false, "largest_spin_moment_within_a_sphere_μB": 2.0}, "structure": {"cell": {"a": 6.342, "c": 3.802}, "sites": [["V", "3f", 0.412, 0, 0], ["Rh", "3g", 0.7443, 0, 0.5], ["As", "1a", 0, 0, 0], ["As", "2d", "1/3", "2/3", 0.5]], "relaxed_in": "r²SCAN", "starting_structure": "a calculated one from the Open Quantum Materials Database"}, "ground_state": {"method": "r²SCAN", "program": "dft", "energy_above_hull_meV_per_atom": 32, "magnetic_order": "antiferromagnetic"}, "notes_on_the_results": {"notes": ["In the calculated order, spins are opposed in 2/3 of the V–V pairs at 3.32 Å and in all at 3.80 Å. The real crystal's pattern can be another.", "It isn't an altermagnet, since a translation takes one spin's atoms to the other's, which makes the two spins' bands the same at every k-point. None of the orders that were searched is one.", "The remaining notes are on the crystal's structure and ground state.", "The crystal lies 32 meV per atom above another structure of this formula, one from the Materials Project in space group Pnma.", "A non-collinear magnetic order, of which none was calculated, is likely to be lower.", "In its magnetic order, a distortion strains the crystal by up to 0.2% and shifts atoms by up to 0.03 Å, which is averaged out in the structure that is given.", "The ground state's bands, in r²SCAN, touch or overlap only slightly, and that functional can close a real gap."]}}